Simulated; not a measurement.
{"formula": "NbMo7", "space_group": "P4/mmm", "property": "relaxed structure and formation energy", "method": {"name": "r²SCAN", "program": "dft", "known_error": "On alloys and other crystals with few anions or none in our tests, it missed measured formation enthalpies by 0.05 eV per atom and volumes by 1.5% on average. Its competing phases and elements may have used one too. Put on one zero, their energies agreed within 0.13 meV per atom in nine of ten, but about one magnetic run in fifty ended in another state."}, "notes": ["A learned potential took the relaxation's first steps, and DFT finished it. No distortion of lower symmetry was looked for, except any that an order of spins or orbitals brings, so the crystal may be unstable against one.", "The hull is built from a list of measured and predicted phases of these elements, in the same method. Most of those were relaxed by a learned potential and then loosely by DFT, which in a few left the potential's cell as it was.", "In our tests the cohesive energies of 22 transition metals missed by 0.4 eV per atom on average, and a compound carries its elements' errors in proportion.", "The states at the Fermi level are averaged over about 0.1 eV.", "A label such as Mo1 counts that element's sites, in the structure's order.", "The formation energy is relative to bcc Nb and bcc Mo.", "Our list of phases has no other structure of this formula, so none was compared."], "values": {"formation_energy_eV_per_atom": -0.048, "energy_above_hull_meV_per_atom": 0, "cohesive_energy_eV_per_atom": 5.78, "band_gap_eV": 0.0, "states_at_fermi_level_per_eV_per_atom": 0.44, "unenhanced_sommerfeld_coefficient_mJ_per_K2_per_mol_of_atoms": 1.03, "density_g_per_cm3": 9.98, "volume_Å3_per_atom": 15.89, "magnetic_order": "none", "dimensions_of_bonding": 3, "is_polar": false, "nearest_neighbours_Å": {"Mo–Mo": 2.73, "Nb–Mo": 2.75}, "neighbours": {"Nb": "14 Mo (8 at 2.75 and 6 at 3.17 Å)", "Mo1": "12 Mo (8 at 2.73 and 4 at 3.17 Å) and 2 Nb at 3.17 Å", "Mo2": "10 Mo (8 at 2.75 and 2 at 3.17 Å) and 4 Nb at 3.17 Å", "Mo3": "14 Mo (8 at 2.73 and 6 at 3.17 Å)", "Mo4": "12 Mo (6 at 2.73 to 2.75 and 6 at 3.14 to 3.20 Å) and 2 Nb at 2.75 Å"}, "lowest_mixture_of_other_formulas": [{"formula": "NbMo5", "space_group": "Cmmm", "share_of_atoms": 0.6, "formation_energy_eV_per_atom": -0.061, "structure_is_from": "Alexandria"}, {"formula": "NbMo15", "space_group": "Pm-3m", "share_of_atoms": 0.4, "formation_energy_eV_per_atom": -0.026, "structure_is_by_analogy": true}], "energy_above_that_mixture_meV_per_atom": -1}, "structure": {"cell": {"a": 4.479, "c": 6.34}, "sites": [["Nb", "1a", 0, 0, 0], ["Mo", "1b", 0, 0, 0.5], ["Mo", "1c", 0.5, 0.5, 0], ["Mo", "1d", 0.5, 0.5, 0.5], ["Mo", "4i", 0, 0.5, 0.2526]], "relaxed_in": "r²SCAN", "before_relaxation": {"source": "a calculated one from the Open Quantum Materials Database", "space_group": "P4/mmm", "cell": {"a": 4.495, "c": 6.364}, "sites": [["Nb", "1a", 0, 0, 0], ["Mo", "1b", 0, 0, 0.5], ["Mo", "1c", 0.5, 0.5, 0], ["Mo", "1d", 0.5, 0.5, 0.5], ["Mo", "4i", 0, 0.5, 0.2523]]}}, "notes_on_the_results": {"notes": ["The relaxed crystal is itself among the listed phases, one from OQMD.", "No lower state came from starting with parallel spins."]}, "run_times": {"relaxation_and_ground_state": ["The learned potential PET-MAD, first guess at the structure, which DFT may not use (8 atoms): 13 s on 4 vCPUs (AMD EPYC).", "r²SCAN single point, 5 runs (8 atoms): from 4 s (256 k-points, light settings) to 8 s (72 k-points, spin-polarised) on 4 vCPUs (AMD EPYC), summing to 32 s.", "r²SCAN relaxation (8 atoms, 294 k-points, 5 steps): 6 s on 4 vCPUs (AMD EPYC).", "r²SCAN relaxation (8 atoms, 720 k-points, 5 steps): 8 s on 16 vCPUs (AMD EPYC).", "r²SCAN single point with band energies (8 atoms, 360 k-points, bands at 186 k-points): 16 s on 4 vCPUs (AMD EPYC).", "Together these used 6.6 vCPU-minutes."]}}